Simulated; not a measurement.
{"formula": "SrPd6Si4", "space_group": "P-6m2", "property": "plasma frequency and Fermi velocity", "method": {"name": "r²SCAN", "program": "The DFT code and BoltzTraP2 26.3.1", "known_error": "In our tests on 28 metals, its plasma frequencies missed the measured ones by 13% in the median and were mostly too high, most of all in the magnets Fe and FeSn, at 1.7 and 2.6 times the measured."}, "notes": ["BoltzTraP2 interpolated the bands from 126 irreducible k-points. The sums over the Fermi surface are at 300 K, without spin–orbit coupling. The plasma frequency is Drude's, unscreened. All electrons are taken to have one mean free path λ, which isn't calculated. Correlations that make electrons heavier are left out."], "structure": {"cell": {"a": 7.063, "c": 4.004}, "sites": [["Sr", "1a", 0, 0, 0], ["Pd", "3j", 0.533, 0.467, 0], ["Pd", "3k", 0.2008, 0.7992, 0.5], ["Si", "1c", "1/3", "2/3", 0], ["Si", "3k", 0.7977, 0.2023, 0.5]], "relaxed_in": "r²SCAN", "starting_structure": "a calculated one from the Alexandria database"}, "values": {"plasma_frequency_eV": 3.63, "rms_fermi_velocity_1e5_m_per_s": 4.86, "resistivity_times_mean_free_path_1e-16_ohm_m2": 19.5, "lowest_plasma_frequency_eV": 2.97, "highest_plasma_frequency_eV": 4.67, "resistivity_times_mean_free_path_along_best_axis_1e-16_ohm_m2": 12.3, "resistivity_times_mean_free_path_along_worst_axis_1e-16_ohm_m2": 27.4}, "ground_state": {"method": "r²SCAN", "program": "dft", "energy_above_hull_meV_per_atom": 5, "magnetic_order": "none"}, "notes_on_the_results": {"notes": ["The plasma frequency is 2.97 eV in the ab plane and 4.67 along c, with a root mean square of 3.63. On their own k-mesh, these sums have 0.34 states per eV and atom at the Fermi level.", "The resistivity times λ is 27.4 × 10⁻¹⁶ Ω m² in the ab plane and 12.3 along c, with a harmonic mean of 19.5."]}, "run_times": {"this_property": ["r²SCAN single point with band energies (11 atoms, 360 k-points, bands at 56 k-points): 33 s on 4 vCPUs (AMD EPYC).", "r²SCAN single point with band energies, 2 runs (11 atoms, 360 k-points): 14 s (bands at 126 k-points) and 24 s (bands at 320 k-points) on 16 vCPUs (AMD EPYC).", "BoltzTraP2, band interpolation and Boltzmann transport, 2 runs (11 atoms, 7 bands): 5 s (56 irreducible k-points) and 6 s (126 irreducible k-points) on 4 vCPUs (AMD EPYC).", "Together these used 13 vCPU-minutes."]}}